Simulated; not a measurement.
{"formula": "Pd(NH3)2(NO2)2", "space_group": "P-1", "property": "Bader charges", "method": {"name": "r²SCAN+rVV10, with Bader's analysis of the density", "program": "our DFT code", "known_error": "In our tests on over 100 crystals, our DFT code's and VASP's mean charges of an element differed by 0.01 e in the median, and by about 0.3 e at most, in perchlorates, where our DFT code's match a calculation with all the electrons."}, "notes": ["Sites are numbered by element in the order of the structure's list, and are given only where an element's atoms differ by 0.05 e or more.", "A Bader charge is not an oxidation state: in a salt it's usually smaller, and in an alloy it also counts how the atoms share the space.", "Our own script averages the atoms' charges, and gives any maximum of the density on a bond between two like atoms of a non-metal or metalloid to those atoms.", "The remaining notes are on the crystal's structure and ground state.", "In a crystal of molecules, the gap in r²SCAN+rVV10 was typically 35 to 45% narrower than by G₀W₀ in our tests."], "values": {"mean_charges_e": {"Pd": 0.81, "O": -0.57, "N": -0.32, "H": 0.46}, "charges_of_unlike_sites_e": {"N1": 0.48, "N2": -1.13}, "mean_basin_volumes_Å3": {"Pd": 19.4, "O": 15.3, "N": 10.9, "H": 3.1}}, "structure": {"cell": {"a": 5.028, "b": 5.232, "c": 6.185, "alpha": 87.53, "beta": 116.88, "gamma": 98.96}, "sites": [["Pd", "1a", 0, 0, 0], ["O", "2i", 0.229, 0.3872, 0.7678], ["O", "2i", 0.3126, 0.0113, 0.7141], ["N", "2i", 0.2068, 0.1505, 0.8014], ["N", "2i", 0.2251, 0.2975, 0.2549], ["H", "2i", 0.0776, 0.417, 0.2456], ["H", "2i", 0.3085, 0.2224, 0.4241], ["H", "2i", 0.4003, 0.403, 0.2339]], "relaxed_in": "r²SCAN+rVV10", "starting_structure": "a calculated one from the Materials Project"}, "ground_state": {"method": "r²SCAN+rVV10", "program": "our DFT code", "energy_above_hull_meV_per_atom": 297, "magnetic_order": "none"}, "run_times": {"this_property": ["Our DFT code, r²SCAN+rVV10 single point with Bader charges (15 atoms, 294 k-points): 19 s on 16 vCPUs (Intel Xeon)."]}}